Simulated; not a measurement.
{"formula": "Ba2Zn6Ge3", "space_group": "P-62m", "property": "relaxed structure and formation energy", "method": {"name": "r²SCAN", "program": "dft", "known_error": "On alloys and other crystals with few anions or none in our tests, it missed measured formation enthalpies by 0.05 eV per atom and volumes by 1.5% on average. Its competing phases and elements may have used any of our builds. Put on one zero, their energies agreed within 0.13 meV per atom in nine of ten, but about one magnetic run in fifty ended in another state."}, "notes": ["A learned potential took the relaxation's first steps, and DFT finished it. No distortion of lower symmetry was looked for, except any that an order of spins or orbitals brings, so the crystal may be unstable against one.", "The hull is built from a list of measured and predicted phases of these elements, in the same method. Most of those were relaxed by a learned potential and then loosely by DFT, which in a few left the potential's cell as it was.", "The states at the Fermi level are averaged over about 0.1 eV.", "A label such as Zn1 counts that element's sites, in the structure's order.", "The formation energy is relative to bcc Ba, hcp Zn and diamond Ge.", "Our list of phases has no other structure of this formula, so none was compared."], "structure": {"cell": {"a": 7.936, "c": 4.328}, "sites": [["Ba", "2c", "1/3", "2/3", 0], ["Zn", "3f", 0.1821, 0, 0], ["Zn", "3g", 0.7138, 0, 0.5], ["Ge", "3g", 0.3528, 0, 0.5]], "relaxed_in": "r²SCAN", "before_relaxation": {"source": "a calculated one from the Open Quantum Materials Database", "space_group": "P-62m", "cell": {"a": 7.989, "c": 4.372}, "sites": [["Ba", "2c", "1/3", "2/3", 0], ["Zn", "3f", 0.1841, 0, 0], ["Zn", "3g", 0.7103, 0, 0.5], ["Ge", "3g", 0.3574, 0, 0.5]]}}, "values": {"formation_energy_eV_per_atom": -0.362, "energy_above_hull_meV_per_atom": 39, "cohesive_energy_eV_per_atom": 2.59, "band_gap_eV": 0.0, "states_at_fermi_level_per_eV_per_atom": 0.23, "unenhanced_sommerfeld_coefficient_mJ_per_K2_per_mol_of_atoms": 0.54, "density_g_per_cm3": 6.22, "volume_Å3_per_atom": 21.46, "magnetic_order": "none", "dimensions_of_bonding": 3, "is_polar": false, "nearest_neighbours_Å": {"Zn–Zn": 2.5, "Zn–Ge": 2.55, "Ba–Ge": 3.36}, "neighbours": {"Ba": "6 Ge at 3.36 Å and 9 Zn (3 at 3.41 and 6 at 3.58 Å)", "Zn1": "6 Zn (2 at 2.50 and 4 at 2.94 Å), 2 Ge at 2.55 Å and 2 Ba at 3.41 Å", "Zn2": "3 Ge (2 at 2.58 and 1 at 2.87 Å), 4 Zn at 2.94 Å and 4 Ba at 3.58 Å", "Ge": "5 Zn (2 at 2.55, 2 at 2.58 and 1 at 2.87 Å) and 4 Ba at 3.36 Å"}, "lowest_mixture_of_other_formulas": [{"formula": "BaZn2Ge2", "space_group": "I4/mmm", "share_of_atoms": 0.47, "formation_energy_eV_per_atom": -0.446, "structure_is_from": "the Materials Project"}, {"formula": "BaZn13", "space_group": "Fm-3c", "share_of_atoms": 0.339, "formation_energy_eV_per_atom": -0.216, "structure_is_from": "the Materials Project"}, {"formula": "Ba3Zn2Ge4", "space_group": "C2/m", "share_of_atoms": 0.191, "formation_energy_eV_per_atom": -0.62, "structure_is_from": "Alexandria"}], "energy_above_that_mixture_meV_per_atom": 39}, "notes_on_the_results": {"notes": ["The relaxed crystal is itself among the listed phases, one from OQMD.", "No lower state came from starting with parallel spins.", "Its electrons could fill whole bands, but these overlap the next by at least 1.90 eV."]}, "run_times": {"relaxation_and_ground_state": ["The learned potential PET-MAD, first guess at the structure, which DFT may not use (11 atoms): 13 s on 4 vCPUs (AMD EPYC).", "r²SCAN single point, 5 runs (11 atoms): from 13 s (200 k-points, spin-polarised, light settings) to 35 s (588 k-points) on 4 vCPUs, summing to 1.9 min.", "r²SCAN relaxation (11 atoms, 225 k-points, 6 steps): 49 s on 4 vCPUs (Intel Xeon Platinum 8488C).", "r²SCAN single point with band energies (11 atoms, 225 k-points, bands at 116 k-points): 34 s on 4 vCPUs (AMD EPYC 9R45).", "Together these used 14 vCPU-minutes."]}}